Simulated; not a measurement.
{"formula": "CuH10As4O16", "space_group": "P-1", "property": "electric field gradients and quadrupole couplings", "method": {"name": "r²SCAN+U+rVV10 (U = 3 eV on Cu)", "program": "dft", "known_error": "In our tests on 74 crystals, none a known magnet or with a U, 83 quadrupole couplings lay typically 10% from the measured ones, but small ones can be far off, and in four salts with nearly degenerate d orbitals Fe's Mössbauer splittings were mostly 1.6 to 3 times too large."}, "notes": ["The gradients are for atoms at rest. Vzz is the tensor's principal value of largest size. A coupling is the size of eQVzz/h, for the isotope's tabulated quadrupole moment Q (Stone, IAEA, INDC(NDS)-0833, 2021). A site's number counts its element's sites in the structure's order.", "The gradients are those of the magnetic state, whose order, uneven filling of the orbitals or slight distortion can give a site a gradient or an asymmetry that the structure's symmetry forbids. Where it makes a site's atoms differ, the largest is given. An NQR line leaves out the hyperfine field of that order, which would split it.", "Our tests had no ²H. Where water or a CH₃, NH₃ or NH₄ group turns, a measured coupling is an average, and can be far smaller.", "The remaining notes are on the crystal's structure and ground state.", "In our tests on ten oxides and oxychlorides of divalent Cu, the gap in r²SCAN with a U missed measured ones by 0.4 eV on average, and was from 1.0 too narrow to 0.4 too wide.", "r²SCAN+U+rVV10 can choose the wrong magnetic order, or give one to a crystal that really has none."], "caution": "Some of these results are doubtful; see the notes after them.", "structure": {"cell": {"a": 5.364, "b": 7.506, "c": 8.076, "alpha": 105.92, "beta": 97.73, "gamma": 93.84}, "sites": [["Cu", "1a", 0, 0, 0], ["H", "2i", 0.0217, 0.4102, 0.2157], ["H", "2i", 0.0948, 0.1103, 0.427], ["H", "2i", 0.3336, 0.288, 0.927], ["H", "2i", 0.4139, 0.9609, 0.3042], ["H", "2i", 0.4348, 0.4598, 0.3446], ["As", "2i", 0.04, 0.2827, 0.6995], ["As", "2i", 0.4156, 0.8089, 0.7909], ["O", "2i", 0.1029, 0.2448, 0.4914], ["O", "2i", 0.1134, 0.904, 0.2735], ["O", "2i", 0.1348, 0.5317, 0.2646], ["O", "2i", 0.1425, 0.789, 0.8659], ["O", "2i", 0.3154, 0.3633, 0.842], ["O", "2i", 0.3299, 0.1554, 0.0544], ["O", "2i", 0.4104, 0.9753, 0.6817], ["O", "2i", 0.4111, 0.6008, 0.6361]], "relaxed_in": "r²SCAN+U+rVV10 (U = 3 eV on Cu)", "starting_structure": "a calculated one from the Materials Project"}, "values": {"sites": {"Cu": {"Vzz_1e21_V_per_m2": -17.4, "asymmetry": 0.18, "Vzz_axis": "at 89° to its shortest bond (to O)", "isotope": "63Cu", "quadrupole_coupling_size_MHz": 92.8, "highest_NQR_line_MHz": 46.7}, "H1": {"Vzz_1e21_V_per_m2": 2.52, "asymmetry": 0.18, "isotope": "2H", "quadrupole_coupling_size_MHz": 0.174, "highest_NQR_line_MHz": 0.139}, "H2": {"Vzz_1e21_V_per_m2": 2.97, "asymmetry": 0.13, "isotope": "2H", "quadrupole_coupling_size_MHz": 0.205, "highest_NQR_line_MHz": 0.161}, "H3": {"Vzz_1e21_V_per_m2": 2.76, "asymmetry": 0.18, "isotope": "2H", "quadrupole_coupling_size_MHz": 0.191, "highest_NQR_line_MHz": 0.151}, "H4": {"Vzz_1e21_V_per_m2": 2.64, "asymmetry": 0.16, "isotope": "2H", "quadrupole_coupling_size_MHz": 0.182, "highest_NQR_line_MHz": 0.144}, "H5": {"Vzz_1e21_V_per_m2": 3.4, "asymmetry": 0.13, "isotope": "2H", "quadrupole_coupling_size_MHz": 0.235, "highest_NQR_line_MHz": 0.184}, "As1": {"Vzz_1e21_V_per_m2": -4.31, "asymmetry": 0.88, "isotope": "75As", "quadrupole_coupling_size_MHz": 32.4, "highest_NQR_line_MHz": 18.2}, "As2": {"Vzz_1e21_V_per_m2": -4.76, "asymmetry": 0.13, "isotope": "75As", "quadrupole_coupling_size_MHz": 35.8, "highest_NQR_line_MHz": 18.0}, "O1": {"Vzz_1e21_V_per_m2": 13.7, "asymmetry": 0.91, "isotope": "17O", "quadrupole_coupling_size_MHz": 8.5, "highest_NQR_line_MHz": 2.28}, "O2": {"Vzz_1e21_V_per_m2": 13.9, "asymmetry": 0.03, "isotope": "17O", "quadrupole_coupling_size_MHz": 8.58, "highest_NQR_line_MHz": 2.57}, "O3": {"Vzz_1e21_V_per_m2": -13.3, "asymmetry": 0.98, "isotope": "17O", "quadrupole_coupling_size_MHz": 8.26, "highest_NQR_line_MHz": 2.19}, "O4": {"Vzz_1e21_V_per_m2": 13.3, "asymmetry": 0.54, "isotope": "17O", "quadrupole_coupling_size_MHz": 8.24, "highest_NQR_line_MHz": 2.35}, "O5": {"Vzz_1e21_V_per_m2": 13.4, "asymmetry": 1.0, "isotope": "17O", "quadrupole_coupling_size_MHz": 8.26, "highest_NQR_line_MHz": 2.19}, "O6": {"Vzz_1e21_V_per_m2": 13.7, "asymmetry": 0.47, "isotope": "17O", "quadrupole_coupling_size_MHz": 8.48, "highest_NQR_line_MHz": 2.45}, "O7": {"Vzz_1e21_V_per_m2": -13.3, "asymmetry": 0.97, "isotope": "17O", "quadrupole_coupling_size_MHz": 8.25, "highest_NQR_line_MHz": 2.2}, "O8": {"Vzz_1e21_V_per_m2": -13.6, "asymmetry": 0.97, "isotope": "17O", "quadrupole_coupling_size_MHz": 8.41, "highest_NQR_line_MHz": 2.24}}}, "ground_state": {"method": "r²SCAN+U+rVV10", "program": "dft", "energy_above_hull_meV_per_atom": 6, "magnetic_order": "antiferromagnetic"}, "notes_on_the_results": {"notes": ["By Löwdin's projections, Cu's d orbitals hold 9.21 electrons, and dxy + dx²−y² − (dxz + dyz)/2 − dz² is −0.70, with z along the axis of Vzz. These counts move charge from anions to cations, so they compare only between sites with like neighbours, and to about 0.03 electron. A positive imbalance makes Vzz more positive, but uneven p orbitals, which aren't counted, often outweigh it.", "Where the asymmetry is near 1, Vzz's sign and axis say little.", "The remaining notes are on the crystal's structure and ground state.", "The electrons with a U may settle in several states, and this is the lowest that a search found in this cell."]}, "run_times": {"this_property": ["r²SCAN+U+rVV10 single point with electric field gradients (62 atoms, 72 k-points, spin-polarised): 2.0 min on 16 vCPUs (AMD EPYC).", "r²SCAN+U+rVV10 single point (62 atoms, 72 k-points, spin-polarised): 5.5 min on 16 vCPUs (AMD EPYC).", "Together these used 2.0 vCPU-hours."]}}